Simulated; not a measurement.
{"formula": "Tl3Cu2NiBr9", "space_group": "P-3m1", "property": "orbital make-up of the electronic states", "method": {"name": "r²SCAN+U+rVV10 (U = 3 eV on Cu and 2.4 eV on Ni), with Löwdin's projections of the states", "program": "our DFT code", "known_error": "In our tests on eleven compounds of Cr to Ni, VASP's U, which acts on other orbitals than our DFT code's, gave the d states 1 to 9 points more of the valence edge, in one made the lowest empty state another band's, and moved the d states' centre up by up to 0.4 eV and the anion's p down by up to 0.6 in the five where those were compared, while another choice of orbitals often changes a share by 10 to 60% of itself."}, "notes": ["Our DFT code projects the states on free atoms' orbitals, made orthogonal by Löwdin's method, and our own script averages over energy, so counts and shares are approximate.", "A shell's centre is the mean energy of the middle 80% of its filled states, over all its element's atoms, and its marks are the means around their 10% and 90% points. Its count includes its share of the bonds, so a formally empty shell has one too.", "Energies are from the Fermi level, and states are counted down to −12 eV, or −17 for Tl 6s, Tl 6p and Br 4p. A shell may have gaps between its marks, so its centre is a mean and needn't be a level. Weight in a distant band can pull a mark far out, and the centre too.", "The U lowers the filled states of the shell that it acts on and raises the empty ones, so these figures depend on its size.", "Densities of states are of both spins, and are converged to about 5%, except beside narrow peaks and in dips. Those at the Fermi level are averaged over about 0.1 eV, so beside a steep edge they take in its tail.", "The rest of the states lies in shells that aren't named, such as most elements' outer s, or in no orbital, as between the atoms. Most metals' empty p shells aren't projected on, so their neighbours' counts and shares take in part of that weight.", "These states are calculated without spin–orbit coupling, which would split Br 4p and Tl 6p.", "The remaining notes are on the crystal's structure and ground state.", "r²SCAN+U+rVV10 can choose the wrong magnetic order, or give one to a crystal that really has none."], "caution": "The crystal's structure or ground state is in some doubt; see the notes after the results.", "structure": {"cell": {"a": 7.181, "c": 8.762}, "sites": [["Tl", "1a", 0, 0, 0], ["Tl", "2d", "1/3", "2/3", 0.3327], ["Cu", "2d", "1/3", "2/3", 0.8353], ["Ni", "1b", 0, 0, 0.5], ["Br", "3e", 0.5, 0, 0], ["Br", "6i", 0.1653, 0.8347, 0.6653]], "relaxed_in": "r²SCAN+U+rVV10 (U = 3 eV on Cu and 2.4 eV on Ni)", "starting_structure": "a calculated one from the Alexandria database"}, "values": {"filled_shells": {"Tl 6s": {"electrons_per_atom": 2.0, "centre_eV": -3.37, "lower_mark_eV": -4.7, "upper_mark_eV": -0.8}, "Tl 6p": {"electrons_per_atom": 0.8, "centre_eV": null, "lower_mark_eV": null, "upper_mark_eV": -1.0}, "Cu 3d": {"electrons_per_atom": 9.6, "centre_eV": -2.93, "lower_mark_eV": -4.1, "upper_mark_eV": -1.3}, "Ni 3d": {"electrons_per_atom": 8.4, "centre_eV": -3.66, "lower_mark_eV": -5.3, "upper_mark_eV": -1.7}, "Br 4p": {"electrons_per_atom": 5.4, "centre_eV": -1.88, "lower_mark_eV": -4.4, "upper_mark_eV": -0.4}}, "states_at_the_fermi_level_per_eV_per_atom": 0.28, "mean_states_per_eV_per_atom_in_ranges_from_the_fermi_level": {"−1.5 to 0 eV": 1.35, "−0.3 to 0 eV": 0.78, "0 to 0.3 eV": 0.14, "0 to 1.5 eV": 0.09}, "shares_at_the_fermi_level_percent": {"Br 4p": 76, "Cu 3d": 18, "Ni 3d": 2, "Tl 6p": 1, "the rest": 2}, "states_at_the_fermi_level_per_eV_per_atom_of_its_element": {"Tl 6s": 0.0, "Tl 6p": 0.011, "Cu 3d": 0.38, "Ni 3d": 0.1, "Br 4p": 0.35}}, "ground_state": {"method": "r²SCAN+U+rVV10", "program": "our DFT code", "energy_above_hull_meV_per_atom": 62, "magnetic_order": "ferrimagnetic"}, "notes_on_the_results": {"notes": ["Part of Tl 6p lies far down, among the s bands, which pull its lower mark down to −14.5 eV, and can pull its centre too, which comes out at −4.46 eV, so neither is given as a value.", "Within 1.5 eV of the Fermi level the density of states, per eV and atom and averaged over about 0.1 eV, is highest (2.42) at −0.80 eV. It stays above half of that from −1.23 to −0.53 eV. Unaveraged, it is under 0.002, as in a gap or a very light band, from about +1.09 to +1.69 eV.", "The remaining notes are on the crystal's structure and ground state.", "The electrons with a U may settle in several states, and this is the lowest that a search found in this cell.", "The ground state's Fermi level lies about 1.1 eV below a gap of about 0.6 eV, with 2 holes between them for every 15 atoms.", "The crystal comes out as a metal with its U, which suits insulators: a U favours moments, and an order of charges or orbitals that would open a gap can be missed."]}, "run_times": {"this_property": ["Our DFT code, r²SCAN+U+rVV10 single point with density of states (15 atoms, 144 k-points, 968-point k-mesh for the density of states, spin-polarised): 55 s on 16 vCPUs (AMD EPYC)."]}}